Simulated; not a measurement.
{"formula": "ZnTiO3", "space_group": "R-3", "property": "point defect", "of": {"defect": "Nb on Ti's site"}, "method": {"name": "DD-RSH-CAM supercell at one k-point, with the atoms relaxed from where r²SCAN left them after a search in PBEsol, and corrected for its size, with r²SCAN's changes of energy in a larger supercell of 190 atoms", "program": "VASP 6.6.1, with our DFT code for the band gap and the permittivities, and pydefect 0.10.1 for the correction", "known_error": "Seventeen donors' levels were 0.19 eV from measured ones on average, but the six deeper than 0.1 eV were 0.4 off and the worst 1.7; those tests had no larger supercell and no relaxation in the hybrid."}, "notes": ["Charges from +1 to −1 were calculated, in a supercell of 80 atoms whose images lie 10.1 Å apart. There, at one mean-value k-point, away from Γ, VASP relaxed twelve defect structures with PBEsol, and then, with r²SCAN, the best at each charge that the defect held. A relaxation stops, often at its first step in the second functional, once it is predicted to gain under 4 meV more in the first or 8 meV in the second, and that gain is counted. One that runs out of steps may have up to 50 meV left. The size correction (after Kumagai and Oba) uses a static permittivity of 20 to 26 by axis.", "VASP then relaxed the perfect cell and four of the defect's structures in DD-RSH-CAM, on the same lattice. The perfect cell's atoms moved by up to 0.02 Å, which gained 0.37 eV, and the defect's structures were given the same moves beforehand. The valence-band top is the perfect cell's highest level, moved by r²SCAN's step from its k-point to the true top. The gap of 6.06 eV is DD-RSH-CAM's by our DFT code on r²SCAN's structure, plus the 0.15 eV by which relaxing widened it at the cell's k-point. DD-RSH-CAM's share of exact exchange falls from 100% at short range to 19% at long range, which is the inverse of the crystal's electronic permittivity, and is half way between at 0.3 Å. Where a band edge is made of d levels whose shell isn't full, DD-RSH-CAM's gap can be far too wide: by 1 to 3 eV in the monoxides from MnO to NiO (Liu et al., 2020, J. Phys.: Condens. Matter 32, 015502). In our tests it is 0.7 eV too wide in TiO₂, whose shell is empty, and in LiCoO₂, whose cobalt has no moment, it is 6.5 eV where HSE06 gives 4.2.", "Where Nb has a partly filled d or f shell, its levels are less sure, since its starting structures and spins come from semilocal functionals, and a hybrid too can misplace such a shell.", "Each charge's spin was chosen at a k-point that splits degenerate levels, and in PBEsol unless another came close there, so a higher one may be the true one. Only the nearest neighbours are listed, so longer bonds may be left out.", "The remaining notes are on the crystal's structure and ground state.", "In a wide-gap oxide of Ti, V, Nb, Ta, Mo or W, the gap in r²SCAN is typically 0 to 15% below the measured edge of absorption, by our tests."], "caution": "Some of these results are doubtful; see the notes after them.", "structure": {"cell": {"a": 5.071, "c": 13.874}, "sites": [["Zn", "6c", 0, 0, 0.1395], ["Ti", "6c", 0, 0, 0.3542], ["O", "18f", 0.0163, 0.3702, 0.9209]], "relaxed_in": "r²SCAN", "starting_structure": "a calculated one from the Materials Project"}, "values": {"host_band_gap_eV": 6.06, "stable_charges": [1, 0, -1], "transition_levels": [{"charges": "+1/0", "above_valence_band_eV": 4.41, "below_conduction_band_eV": 1.65}, {"charges": "0/-1", "above_valence_band_eV": 5.43, "below_conduction_band_eV": 0.63}], "capture_of_a_carrier": {"charge_before": 0, "captures": "hole", "zero_phonon_line_eV": 4.41, "relaxation_energy_eV": 1.16, "mean_phonon_energy_meV": 76, "huang_rhys_factor": 15.4, "classical_barrier_to_nonradiative_capture_eV": 2.26, "emission_peak_if_radiative_eV": 3.24, "emission_width_at_300_K_eV": 0.74}}, "ground_state": {"method": "r²SCAN", "program": "our DFT code", "energy_above_hull_meV_per_atom": 9, "magnetic_order": "none"}, "notes_on_the_results": {"notes": ["With r²SCAN, VASP also relaxed the states that are stable or nearly so in a larger supercell, of 190 atoms whose images lie 13.6 Å apart, and corrected them likewise. That changed their energies by 0.00 eV at +1, −0.03 eV at 0 and −0.04 eV at −1. DD-RSH-CAM wasn't run in that cell, and its energies at those charges are given the same changes.", "As the Fermi level rises through the gap, the defect's charge goes from +1 to 0, then −1. (+1/0) lies 4.41 eV above the valence-band top and 1.65 eV below the conduction-band bottom. (0/−1) lies 5.43 eV above the valence-band top and 0.63 eV below the conduction-band bottom.", "Counting from the valence-band top, the study from r²SCAN's energies, in HSE06's gap of 4.8 eV, has (+1/0) at 3.99 eV; (0/−1) at 4.26 eV. That puts (+1/0) 0.78 eV and (0/−1) 0.51 eV below HSE06's conduction-band bottom.", "At a charge of +1, it has 6 O at 1.90 to 2.08 Å, where Ti had 6 O at 1.86 to 2.07 Å. At a charge of 0, with one unpaired electron and 96% of the atoms' spin on one Ti, it has 6 O at 1.91 to 2.10 Å, where Ti had 6 O at 1.86 to 2.07 Å. At a charge of −1, it has 6 O at 1.93 to 2.20 Å, where Ti had 6 O at 1.86 to 2.07 Å.", "The defect's own relaxation in DD-RSH-CAM gained 0.01 eV at +1, 0.36 eV at 0 and 0.09 eV at −1.", "At a charge of 0 the defect can capture a hole from the valence-band top, which frees 4.41 eV. The atoms then move, by 1.6 amu^½ Å in mass-weighted distance, and give 1.16 eV to phonons, so the emission peaks at 3.24 eV. Of that relaxation, 0.31 eV is the correction for the cell's size, mostly for the ions' polarisation beyond it. The motion and its forces are only those within the cell. By the forces that set off that motion, the phonons' mean energy is 76 meV, and so the Huang–Rhys factor is 15. That makes the band 0.70 eV wide at half its height in the cold, and 0.74 eV at 300 K. The two states' parabolas cross 2.3 eV up, which is the classical barrier to capture without light. Any error in DD-RSH-CAM's gap passes into these energies. Stiff modes rule the phonons' mean energy, so the Huang–Rhys factor is a lower bound. This isn't the light of a transition within Nb's own d or f shells, which wasn't calculated. This hybrid's light wasn't checked against measurement.", "In the study in r²SCAN, the last electron at a charge of −1 is bound hardly more deeply, if at all, than one that traps itself in the perfect crystal, which gains 0.50 eV with its self-interaction avoided. So it may belong or pass to the host, and that charge may not be stable.", "The remaining notes are on the crystal's structure and ground state.", "Only estimates put some other structures of this formula higher, so one may still be lower. They rest partly on a stored DFT result in our DFT code's r²SCAN, and partly on structures that a learned potential relaxed, and DFT didn't."]}, "run_times": {"this_property": ["Our DFT code, r²SCAN DFPT permittivity and Born charges with their ground state (10 atoms, 98 k-points, further k-points of its own for the field's response): 6 s on 16 vCPUs (AMD EPYC).", "Our DFT code, RPA@r²SCAN dielectric matrix at one q-point with its ground state (10 atoms, 9 k-points, 924 empty bands, 150 eV screening cutoff): 10 s on 16 vCPUs (Intel Xeon).", "Our DFT code, DD-RSH-CAM single point (10 atoms, 4×4×4 k-mesh): 13 s on 16 vCPUs (Intel Xeon 6975P-C).", "Our DFT code, DD-RSH-CAM's screened stand-in single point with band energies (10 atoms, 4×4×4 k-mesh, bands at 4 k-points): 28 s on 16 vCPUs (Intel Xeon).", "Our DFT code, r²SCAN single point (10 atoms, 98 k-points): 4 s on 4 vCPUs (AMD EPYC 9R14).", "Our DFT code, HSE06 single point with band energies (10 atoms, 4×4×4 k-mesh, bands at 4 k-points): 33 s on 16 vCPUs (AMD EPYC).", "Our DFT code, r²SCAN single point with band energies (10 atoms, 6×6×6 k-mesh, bands at 4 k-points): 7 s on 4 vCPUs (AMD EPYC).", "Our DFT code, r²SCAN DFPT Γ-point phonons, permittivity and Born charges with their ground state (10 atoms, 98 k-points, further k-points of its own for the field's response): 13 s on 16 vCPUs (AMD EPYC).", "pydefect, finite-size charge corrections, 25 runs: 2 to 4 s each on 4 vCPUs, summing to 66 s.", "Its runs, timed or not, include those on the perfect crystal, and the semilocal search for the defect's structures."]}}